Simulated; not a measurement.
{"formula": "Na4MnNp3N8", "space_group": "P-1", "property": "a calculation that gave no result", "of": {"calculation": "a fit to the energies of spin orders", "settings": {"transition": "Curie"}}, "method": {"name": "a fit to the energies of spin orders, for the crystal as relaxed in r²SCAN", "program": "The DFT code for the ground state"}, "notes": ["The remaining notes are on the crystal's structure and ground state.", "One of its competing phases is an azide, and r²SCAN makes azides too stable beside N₂. So an azide can seem stable though the real one would release energy by giving off N₂.", "A partly filled 5f shell has several states in r²SCAN, and a calculation can end in one that is up to 0.1 eV per atom above the lowest, with another gap and another ranking of the magnetic orders. An order of the 5f electrons can distort a crystal far more here than it really does: in our tests it strained a cubic one by 3.5%.", "The ground state's moments on neptunium are the spins alone, without the orbital moments that spin–orbit coupling brings. The real moments on neptunium, and their order, may be quite different, or they may vanish.", "r²SCAN puts the filled 5f levels of neptunium too high and the empty ones too low, so the real gap may be much wider than r²SCAN's.", "The ground state's two gaps alone don't show whether spin–orbit coupling has inverted the bands.", "With spin–orbit coupling a gap in r²SCAN is usually too narrow, unless the bands are inverted, so it needn't be nearer the real one than the gap without.", "r²SCAN can choose the wrong magnetic order, or give one to a crystal that really has none."], "structure": {"cell": {"a": 6.526, "b": 6.702, "c": 6.79, "alpha": 117.63, "beta": 116.72, "gamma": 93.06}, "sites": [["Na", "1a", 0, 0, 0], ["Na", "1b", 0, 0, 0.5], ["Na", "1d", 0.5, 0, 0], ["Na", "1f", 0.5, 0, 0.5], ["Mn", "1c", 0, 0.5, 0], ["Np", "1e", 0.5, 0.5, 0], ["Np", "1g", 0, 0.5, 0.5], ["Np", "1h", 0.5, 0.5, 0.5], ["N", "2i", 0.2126, 0.6729, 0.9447], ["N", "2i", 0.2466, 0.7117, 0.5216], ["N", "2i", 0.2679, 0.3236, 0.0437], ["N", "2i", 0.2882, 0.3038, 0.5242]], "relaxed_in": "r²SCAN", "starting_structure": "a calculated one from the Alexandria database"}, "ground_state": {"method": "r²SCAN", "program": "dft", "energy_above_hull_meV_per_atom": 18, "magnetic_order": "ferrimagnetic"}, "notes_on_the_results": {"notes": ["The calculation in r²SCAN gave no ordering temperature. The couplings were to be fitted to the energies of collinear orders. 15 runs were made, in cells of up to 32 atoms, of which 7 are left out, for moments that changed their sizes or directions. The k-meshes have 48 to 125 points. That leaves too few to fix the couplings, so there are no values. Spins that turn over or change size with their order don't follow a Heisenberg model.", "The remaining notes are on the crystal's structure and ground state.", "The crystal's relaxation began in space group C2/m with 16 atoms in the primitive cell, and didn't keep that symmetry."]}, "run_times": {"this_calculation": ["r²SCAN single point, 15 runs (spin-polarised): from 30 s (16 atoms, 5×5×5 k-mesh) to 5.4 min (32 atoms, 48 k-points) on 16 vCPUs, summing to 29 min."]}}